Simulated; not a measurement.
{"formula": "Sr2MgAsP", "space_group": "Cmc2_1", "property": "band gap under pressure", "method": {"name": "r²SCAN+rVV10, from cells of slightly less and more volume with the shape and atoms relaxed, at 0 K", "program": "dft", "known_error": "In our tests of r²SCAN on nine mostly stiff crystals without moments, the gap's dE/d ln V was on average 1.0 eV from the measured one and its dE/dP 7 meV per GPa, though a soft crystal's error per GPa can be many times that."}, "notes": ["The remaining notes are on the crystal's structure and ground state.", "The gap in r²SCAN+rVV10 is typically 20 to 30% too narrow, by our tests."], "caution": "Some of these results are doubtful; see the notes after them.", "values": {"gap_slope_with_pressure_meV_per_GPa": -30.2, "gap_slope_with_log_volume_eV": 1.35, "least_direct_gap_slope_with_log_volume_eV": null, "hydrostatic_bulk_modulus_GPa": 44.8}, "structure": {"cell": {"a": 4.393, "b": 16.677, "c": 7.501}, "sites": [["Sr", "4a", 0, 0.0354, 0], ["Sr", "4a", 0, 0.2008, 0.3241], ["Mg", "4a", 0, 0.4062, 0.1461], ["As", "4a", 0, 0.1717, 0.7322], ["P", "4a", 0, 0.4426, 0.7973]], "relaxed_in": "r²SCAN+rVV10", "starting_structure": "a calculated one from the Open Quantum Materials Database"}, "ground_state": {"method": "r²SCAN+rVV10", "program": "dft", "energy_above_hull_meV_per_atom": 10, "band_gap_eV": 1.64, "magnetic_order": "none"}, "notes_on_the_results": {"notes": ["With 2% less and more volume (steps of 0.02 in ln V), and the shape and atoms relaxed, the pressure changes by +0.93 and −0.86 GPa, which is a bulk modulus of 44.8 GPa. Each 1% of volume changes a by 0.23%, b by 0.28% and c by 0.49%.", "The r²SCAN+rVV10 gap changes by −29 meV when squeezed and by +26 meV when stretched, so dE/d ln V is 1.35 eV and dE/dP is −30.2 meV per GPa.", "The least direct gap changes by −21 meV when squeezed and by −32 meV when stretched. Those make no single slope. The squeezed side alone gives a dE/d ln V of 1.06 eV and the stretched side −1.60, and neither counts as a result.", "The remaining notes are on the crystal's structure and ground state.", "The crystal lies 10 meV per atom above another structure of this formula, one from OQMD in space group Cmc2_1 too but with its atoms arranged differently."]}, "run_times": {"this_property": ["r²SCAN+rVV10 relaxation in a fixed cell, 6 runs (10 atoms, 160 k-points): from 15 s to 22 s (both of those: 3 steps) on 16 vCPUs (AMD EPYC), summing to 1.8 min.", "r²SCAN+rVV10 single point with band energies, 3 runs (10 atoms, bands at 27 k-points): from 10 s (40 k-points) to 11 s (45 k-points) on 4 vCPUs (AMD EPYC), summing to 32 s.", "Together these used 31 vCPU-minutes."]}}